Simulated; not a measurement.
{"title": "A matched pair for the selective deposition of Ru: Ru(PhEt)(Et-chd), with aniline as the inhibitor, on Ru(0001) and on SiOCH", "precursor": "Ru(PhEt)(Et-chd) [(1-ethyl-1,4-cyclohexadiene)(ethylbenzene)ruthenium]", "inhibitor": "aniline", "co-reactant": "H₂ [hydrogen]", "series": ["Selective deposition: each precursor, after aniline, on two surfaces. The first is bare Ru(0001), and the second is methylated amorphous SiO₂ (a model of SiOCH), with 2.8 Si–CH₃ and 1.4 OH per nm²", "Selective deposition: Ru(PhEt)(Et-chd) [(1-ethyl-1,4-cyclohexadiene)(ethylbenzene)ruthenium], after each inhibitor, on two surfaces. The first is bare Ru(0001), and the second is methylated amorphous SiO₂ (a model of SiOCH), with 2.8 Si–CH₃ and 1.4 OH per nm²"], "method": "Plane-wave PAW DFT, on periodic slabs. Learned potentials quenched any glass and proposed the poses and paths, and r²SCAN+rVV10 refined the lowest, so it gives the structures, bond lengths and charges. The other functionals' energies are single points on those structures, with hybrids only where the slab has a gap. A lower pose or path may exist, and only a few sorts of first reaction were searched. On a layer those were up to three sorts at what is left of the surface, and one attack on the inhibitor.", "known_errors": "Such calculations failed our test of whether they predict a measured selectivity. A kinetic rule, which we fixed beforehand, turned their energies into a call of growth on one surface, on the other, or with no selectivity. It was right for 22 of 50 published cases (44%), where always saying “no selectivity” is right for 25. Of the 25 selective cases it got 6 and had 3 backwards, and it called 9 of the other 25 selective. Where all the functionals agreed it was right for 19 of 38. On 24 further cases it got 11, as does that same guess. This tests the slabs, the energies and that rule together, and says nothing of any one energy's accuracy. The simpler comparisons of rates that are given here weren't tested themselves, and neither they nor the methods' agreement should be read as a forecast of whether or where a film grows. Each surface is one small, ideal patch, which is taken to stay as it is. A rate is that of the most reactive site that was found, however scarce, so a face with few such sites can seem as reactive as one with many. Steps, grain boundaries, dirt, later reactions, the precursor's decomposition in the gas and the growth of nuclei are left out, so a ratio of first steps' rates isn't a film's selectivity. This method's transition states missed our check against measurements: r²SCAN+rVV10 put 18 of 19, mostly of small molecules on silicon and metals, lower against the gas than experiments do, and was off by 0.38 eV on average (76% of their mean size, or 3.7 decades in a rate at 250 °C), and rev-vdW-DF2 by 0.30 eV (59%). A second check judged r²SCAN+rVV10's mean errors by pass marks that we fixed beforehand. Its measurements are mostly of small molecules, and its desorptions mostly of weakly bound ones, near 200 K. The 55 free-energy barriers to desorption from metals were 22% off, mostly too high, which passes, but is no better than guessing one value for all (rev-vdW-DF2 was 30% off, mostly too low, and misses). Without Au and Ag r²SCAN+rVV10's error is 32%, which would miss. The 31 on bare oxides and graphite were 18% off, which passes (rev-vdW-DF2 was 29% off, and misses). The 20 prefactors of desorption were 1.5 decades off, mostly too high, which only just passes, but is no better than guessing one value for all. The 16 free-energy barriers to a first reaction on metals were 26% off, mostly too low, which misses (rev-vdW-DF2 was 26% off, mostly too low, and misses). The 14 free-energy barriers to a layer's decomposition on metals were 51% off, mostly too high, which misses, and is no better than guessing one value for all (rev-vdW-DF2 was 50% off, and misses). The worst was four times too high, in a perfect layer that left its fragments no free site, and 3 more layers gave no value. The 10 chances that a precursor reacts at a collision were 4.2 decades off, too high in 8, which misses, and is no better than guessing one value for all (rev-vdW-DF2 was 4.0 decades off, too high in 8, and misses). About half of those references are our estimates from the dose that saturates a face, whereas the calculation is for its best site. The 12 chances that H₂ or CH₄ reacts at a collision with a metal were 1.6 decades off, too high in 12, which passes (rev-vdW-DF2 was 1.0 decades off, too high in 10, and passes). The 43 full layers' densities were 27% off, which misses. On metals the outcome was right for 42 of 43 molecules that react on heating, and 18 of 27 that leave whole, which misses. Another 5 of its slowest cases hadn't ended. No rate was checked for a precursor of Mo, Ru or Hf, on a native oxide, or for any precursor on a layer. The SiOCH slab may not be in its lowest form. ", "definitions": "Energies are electronic ones, in eV, with no zero-point term. A binding energy, a top and a reaction energy count from the surface and the molecule apart, and are negative where they lie lower. A reaction's top is its highest saddle, or what stands in for one, and its products may lie higher still. Its barrier is that top above the whole molecule's bound state, as it's given. No barrier was searched between that state and the gas or a path's start, so the desorption barrier is taken as the binding's size. A reaction's values are those of the site where its path was followed, and its product may lie lower at another. A table of the fastest reaction's rates takes each method's own fastest at each temperature. But on a layer each reaction's way in from the gas was followed too, and gives the top where it's the harder step. A layer's loss counts from the intact layer, with any co-reactant apart. It's that of one of the better-held molecules, so a weaker one may go sooner, and the last ones later. A method that has no value for it is given r²SCAN+rVV10's in the fates. Those and the uptakes are a freshly dosed layer's, before any co-reactant. A star marks what is bound to the surface, and ·H a molecule or ligand that has taken up a hydrogen.", "rates": {"about": "Rates are by transition-state theory, from each named method's energies on r²SCAN+rVV10's structures, with a value for each temperature. The spread is the range of the methods' logarithms. rev-vdW-DF2 and optB88-vdW are close kin, so their agreement shows little. Gases are ideal, with their translation, rigid rotation, symmetry number and spin. Calculated vibrations are r²SCAN+rVV10's harmonic ones, of the whole molecule and of the surface's light atoms that it engages. A small imaginary one counts as real, and any under 50 cm⁻¹ is raised to that. Vibrations from the clean face are r²SCAN+rVV10's harmonic ones for the same sort of state without the inhibitor, so they leave out any entropy that crowding takes. Estimated vibrations come from a rule of ours, which turns a gas's rigid motions into soft vibrations and is fitted to calculated ones, so their prefactors are only typical ones. On 919 calculated states, most of them outside that fit, it misses the free energy's thermal part by 12% on average (about 13-fold in a rate at 280 °C), and by far more with bulky ligands, so it's shifted to match a like calculated state where there is one. For a bulky precursor that is bonded or reacting on an insulator's layer, that shift instead comes from fits of ours to how tightly its structure is held, made on about 4,000 calculated states. With each face left out in turn, they miss those states' thermal part by 5% on average (about threefold in a rate at 250 °C). They're less sure in the most crowded states, and at a top that is no saddle. On a conductor's layer the same fits are used, and are less sure, since they were made on insulators. They're corrected there by half of their mean miss on the clean face, for that precursor or else for others. Every site is taken to cover 0.2 nm², to match the calculated one, to ignore its neighbours and to trap each molecule that strikes it while it's empty. Desorption follows from that by detailed balance. “At once” marks a constant over kT/h, about 10¹³ s⁻¹, where this theory fails and no spread is given. A reaction's rate is how fast an unreacted site is converted for good, if that were its only reaction. A product can fall back until its by-product leaves, or until a further step uses it up, which is assumed to take a second. Only the time that a site spends unreacted is counted, so a rate can exceed that step's. A layer's group that leaves as a molecule counts as lost only once it's in the gas. An H atom that splits off an arriving molecule on a metal is assumed not to return. The rate includes the wait for a molecule, so it can't exceed the collisions, and methods that all reach that limit may still differ on the barrier. Tunnelling, other conformers and a weakly bound molecule's free gliding are left out, so the spread isn't the whole error. These are single steps on an ideal face, and not rates of growth.", "celsius": [150, 250, 350], "pressures_Pa": {"precursor": 10, "inhibitor": 100, "co-reactant": 100}}, "surfaces": {"Ru(0001)": {"is": "bare Ru(0001)", "work_function_eV": {"r²SCAN+rVV10": 5.15}}, "SiOCH": {"is": "methylated amorphous SiO₂ (a model of SiOCH), with 2.8 Si–CH₃ and 1.4 OH per nm²", "note": "This is one patch of 1.5 nm² of one glass, whose sites differ from each other and from other patches'. It has strained small rings, and hollows about 5 Å deep. Its methyls are all on top, where a real low-k film also has them inside, and often pores.", "slab's_band_edges_from_the_vacuum_eV": {"r²SCAN+rVV10": {"highest_filled": -7.73, "lowest_empty": -1.43}, "HSE06-D3(BJ)": {"highest_filled": -8.57, "lowest_empty": -1.24}}}}, "precursor_on_the_clean_surfaces": {"Ru(0001)": {"cell": "1.01 nm², 64 atoms before the gas, 3×3 k-points and 510 eV", "doubts": ["Some of these results are doubtful; see the notes after them."], "whole_molecule": {"held_by": "4 bonds between its Ru and the face's Ru and 4 bonds between its C and the face's Ru", "shortest_distances_Å": {"its Ru to the face's Ru": 2.38, "its C to the face's Ru": 2.14}, "its_most_stretched_bond": "Ru–C, by 91%", "bader_charge_of_the_bound_molecule_e": -0.54, "binding_energy_eV": {"r²SCAN+rVV10": -3.4, "rev-vdW-DF2": -2.82, "optB88-vdW": -2.79, "spread": "0.61 eV (18%)"}, "vibrations": "calculated", "desorption": {"log10_prefactor_per_second_at_250_C": 18.6, "log10_rate_constant_per_second": {"r²SCAN+rVV10": [-23.3, -15.2, -9.8], "rev-vdW-DF2": [-16.3, -9.6, -5.1], "optB88-vdW": [-16.0, -9.3, -4.9], "spread": [7.3, 5.9, 4.9]}}}, "fastest_reaction_by_r²SCAN+rVV10_at_250_C": {"equation": "Ru(PhEt)(Et-chd) → Ru(PhEt)* + Et-chd*", "doubts": ["Some of these results are doubtful; see the notes after them."], "sort": "scission of its Ru–Et-chd bond", "lengths_at_its_top_Å": {"Ru–C, parting": 2.86}, "bader_charge_of_the_gas's_atoms_at_its_end_e": -0.43, "reaction_energy_eV": {"r²SCAN+rVV10": -4.92, "rev-vdW-DF2": -4.2, "optB88-vdW": -4.24, "spread": "0.72 eV (15%)"}, "vibrations": "calculated", "log10_prefactor_per_second_at_250_C": 14.5, "notes_on_the_results": {"doubts": ["Its saddle is that of one stage of the reaction, and wasn't joined to the reactants and the product, so a higher one may lie on the way.", "On its path the molecule comes near its periodic image, so the values include that contact."]}}, "notes_on_the_results": {"doubts": ["The bound molecule comes within 2.3 Å of its periodic image, so its energy includes that contact.", "The bound molecule has a bond far longer than in the gas (Ru–C, by 91%), so it's only loosely called whole. Its binding, and the barriers that count from it, are those of a molecule that has already opened or partly come apart."]}}}, "inhibitor_on_the_clean_surfaces": {"Ru(0001)": {"cell": "1.01 nm², 64 atoms before the gas, 3×3 k-points and 510 eV", "whole_molecule": {"held_by": "3 bonds between its C and the face's Ru and 1 bond between its N and the face's Ru", "shortest_distances_Å": {"its C to the face's Ru": 2.15, "its N to the face's Ru": 2.21}, "its_most_stretched_bond": "C–C, by 4%", "bader_charge_of_the_bound_molecule_e": -0.29, "binding_energy_eV": {"r²SCAN+rVV10": -3.48, "rev-vdW-DF2": -3.03, "optB88-vdW": -2.75, "spread": "0.73 eV (21%)"}, "vibrations": "calculated", "desorption": {"log10_prefactor_per_second_at_250_C": 19.0, "log10_rate_constant_per_second": {"r²SCAN+rVV10": [-22.2, -14.3, -8.9], "rev-vdW-DF2": [-16.8, -10.0, -5.3], "optB88-vdW": [-13.5, -7.2, -3.0], "spread": [8.7, 7.1, 5.9]}}}, "fastest_reaction_by_r²SCAN+rVV10_at_250_C": {"equation": "aniline → NHPh* + H*, by N–H scission", "doubts": ["Some of these results are doubtful; see the notes after them."], "sort": "scission of its N–H bond", "lengths_at_its_top_Å": {"N–H, parting": 1.45}, "bader_charge_of_the_gas's_atoms_at_its_end_e": -1.01, "vibrations": "calculated and estimated", "log10_prefactor_per_second_at_250_C": 13.3, "notes_on_the_results": {"doubts": ["By r²SCAN+rVV10 at 250 °C its H could return within a second, so its rate holds only if that H is carried off.", "Its reaction energy is that of a lower form of the product, to which no way was calculated."]}}, "other_reactions": [{"equation": "aniline → C₆H₆N* + H*, by C–H scission"}]}, "SiOCH": {"cell": "1.45 nm², 109 atoms before the gas, 1×1 k-points and 540 eV", "whole_molecule": {"held_by": "1 hydrogen bond between its N and the face's H and 1 hydrogen bond between its H and the face's O", "shortest_distances_Å": {"its N to the face's H": 1.87, "its H to the face's O": 2.24}, "bader_charge_of_the_bound_molecule_e": 0.06, "binding_energy_eV": {"r²SCAN+rVV10": -0.93, "rev-vdW-DF2": -0.91, "optB88-vdW": -1.13, "HSE06-D3(BJ)": -1.05, "ωB97M-V": -0.98, "spread": "0.22 eV (24%)"}, "vibrations": "calculated", "desorption": {"log10_prefactor_per_second_at_250_C": 17.6, "log10_rate_constant_per_second": {"r²SCAN+rVV10": [7.8, 9.7, 10.9], "rev-vdW-DF2": [8.1, 9.9, 11.1], "optB88-vdW": [5.4, 7.8, 9.3], "HSE06-D3(BJ)": [6.3, 8.5, 9.9], "ωB97M-V": [7.2, 9.2, 10.5], "spread": [2.7, 2.1, 1.8]}}}, "fastest_reaction_by_r²SCAN+rVV10_at_250_C": {"equation": "aniline → NHPh* + H*, by N–H scission, opening one of the face's Si–O bonds", "doubts": ["Some of these results are doubtful; see the notes after them."], "sort": "scission of its N–H bond", "lengths_at_its_top_Å": {"N–H, parting": 1.48, "O–Si, parting": 1.95, "H–O, forming": 1.08, "N–Si, forming": 1.84}, "bader_charge_of_the_gas's_atoms_at_its_end_e": -0.11, "vibrations": "calculated", "log10_prefactor_per_second_at_250_C": 12.2, "notes_on_the_results": {"doubts": ["By r²SCAN+rVV10 at 250 °C its product mostly falls back, so its rate rests on the assumed further step, and would be higher if that is quicker."]}}, "other_reactions": [{"equation": "OH* + aniline → NHPh* + H₂O", "r²SCAN+rVV10": {"reaction_energy_with_the_by_product_in_the_gas_eV": 0.24}}]}}, "inhibitor_layers": {"Ru(0001)": {"form": "a layer of C₆H₆N from aniline, held by N–Ru and C–Ru bonds (aniline → C₆H₆N* + ½ H₂)", "molecules_in_the_cell": 3, "molecules_per_nm2": 1.9, "height_Å": 2.6, "bonds_to_the_face": {"N–Ru": {"for_each_molecule": 1.0, "mean_Å": 2.14}, "C–Ru": {"for_each_molecule": 4.7, "mean_Å": 2.28}}, "share_of_the_face_hidden_from_above": 0.74, "widest_opening_from_above_Å": 3.6, "widest_opening_with_one_missing_Å": 6.8, "energy_of_adding_the_first_eV": {"r²SCAN+rVV10": -2.85, "rev-vdW-DF2": -2.47, "optB88-vdW": -2.26, "spread": "0.59 eV (21%)"}, "loss_by_H₂": {"equation": "C₆H₆N* + H₂ → aniline + H*", "doubts": ["Some of these results are doubtful; see the notes after them."], "note": "In r²SCAN+rVV10 its top is crossed far faster than this, and the rate is set by the escape of what leaves.", "reaction_energy_with_the_by_product_adsorbed_eV": {"rev-vdW-DF2": -0.86, "optB88-vdW": -0.77}, "reaction_energy_with_the_by_product_in_the_gas_eV": {"r²SCAN+rVV10": 1.84, "rev-vdW-DF2": 1.58, "optB88-vdW": 1.45, "spread": "0.39 eV (21%)"}, "vibrations": "calculated", "log10_rate_per_molecule_per_second": {"r²SCAN+rVV10": [-14.5, -9.3, -6.3], "rev-vdW-DF2": [-10.7, -6.8, -4.2], "optB88-vdW": [-9.2, -5.6, -3.2], "spread": [5.3, 3.7, 3.1]}, "notes_on_the_results": {"doubts": ["The layer is crowded, in that its weakest molecule gains 0.5 eV less than a lone one in r²SCAN+rVV10. Any one molecule's loss can relieve that, so a fast loss may only thin the layer."]}}}, "SiOCH": {"form": "a layer of C₆H₆N and H from aniline, held by N–Si bonds, in which each molecule has opened one of the face's own bonds (aniline → C₆H₆N* + H*)", "doubts": ["Some of these results are doubtful; see the notes after them."], "height_Å": 5.3, "bonds_to_the_face": {"N–Si": {"for_each_molecule": 1.0, "mean_Å": 1.73}}, "hydrogen_bonds": {"the face's O–H to its N": {"for_each_molecule": 0.2, "mean_Å": 1.81}}, "share_of_the_face_hidden_from_above": 0.88, "widest_opening_from_above_Å": 2.2, "widest_opening_with_one_missing_Å": 3.1, "face's_protons_left_in_the_cell": {"O–H": 8}, "energy_of_adding_the_first_eV": {"r²SCAN+rVV10": -0.95, "rev-vdW-DF2": -0.88, "optB88-vdW": -1.04, "HSE06-D3(BJ)": -1.04, "ωB97M-V": -0.98, "spread": "0.16 eV (17%)"}, "notes_on_the_results": {"doubts": ["By r²SCAN+rVV10 this form wouldn't be taken up in 100 s at 100 Pa and then stay for a second, between 100 and 300 °C, so the layer may not form.", "Its first molecule's energy is -0.95 eV in r²SCAN+rVV10, where the separate calculation of its reactions on the clean face gave -0.54, at another site or in another pose or cell.", "The layer with a hole lies 0.5 eV above the best packing of as many molecules, and one of its face's atoms is 3.3 Å from its place on the clean face. So the hole may be more reactive than a site that was never filled."]}}}, "precursor_on_a_full_layer": {"Ru(0001)": {"whole_molecule": {"held_by": "no bond or hydrogen bond, going by distances", "shortest_distances_Å": {"its H to the face's Ru": 2.94}, "height_of_its_Ru_above_the_undisturbed_layer's_highest_heavy_atom_Å": 3.3, "bader_charge_of_the_bound_molecule_e": -0.03, "binding_energy_eV": {"r²SCAN+rVV10": -1.15, "rev-vdW-DF2": -0.94, "optB88-vdW": -1.25, "spread": "0.31 eV (27%)"}, "vibrations": "estimated", "desorption": {"log10_prefactor_per_second_at_250_C": 19.1, "log10_rate_constant_per_second": {"r²SCAN+rVV10": [6.7, 9.1, 10.7], "rev-vdW-DF2": [9.2, 11.1, 12.4], "optB88-vdW": [5.5, 8.1, 9.9], "spread": [3.7, 3.0, 2.5]}}}, "other_reactions": [{"equation": "Ru(PhEt)(Et-chd) → Ru(PhEt)* + Et-chd*", "doubts": ["Some of these results are doubtful; see the notes after them."], "r²SCAN+rVV10": {"reaction_energy_eV": -0.13}, "notes_on_the_results": {"doubts": ["Its saddle wasn't followed down to the reactants and the products.", "The search moved inhibitors by up to 3.2 Å across the face, and the energies include that. No barrier to those moves was calculated, so the layer may block more than this shows."]}}]}, "SiOCH": "It wasn't calculated, since this layer isn't shown to stay at any of these temperatures, by any of the methods."}, "precursor_on_a_layer_with_one_molecule_missing": {"Ru(0001)": {"whole_molecule": {"held_by": "bonding of its Ru to the face's Ru and bonding of its C to the face's Ru", "shortest_distances_Å": {"its Ru to the face's Ru": 2.4}, "height_of_its_Ru_above_the_undisturbed_layer's_highest_heavy_atom_Å": -0.4, "bader_charge_of_the_bound_molecule_e": -0.58, "binding_energy_eV": {"r²SCAN+rVV10": -3.04, "rev-vdW-DF2": -2.49, "optB88-vdW": -2.6, "spread": "0.55 eV (18%)"}, "vibrations": "estimated", "desorption": {"log10_prefactor_per_second_at_250_C": 18.2, "log10_rate_constant_per_second": {"r²SCAN+rVV10": [-17.5, -10.7, -6.0], "rev-vdW-DF2": [-10.9, -5.4, -1.6], "optB88-vdW": [-12.2, -6.3, -2.4], "spread": [6.6, 5.3, 4.4]}}}}, "SiOCH": "It wasn't calculated, since this layer isn't shown to stay at any of these temperatures, by any of the methods."}, "comparison": {"about": "These are calculated steps on ideal slabs, and no forecast of whether or where a film grows, even where the methods agree. A rule that we built on such steps called 22 of 50 published cases of selective deposition rightly (44%), where always saying “no selectivity” gets 25. What follows comes from the same states as the rates above. The precursor's uptake is how often an empty site gains it for at least a second. Where the bound molecule stays that long, every collision is assumed to count, less any that a calculated saddle before that state turns back. Otherwise it's the collisions times the chance of its likeliest reaction that leaves its central atom there. It has a range where a product can fall back or carry that atom off, or where the whole molecule, if it ignored its neighbours, would fill most sites but leaves within a second, as the further step that uses that state up takes a second or no time. Where r²SCAN+rVV10 has a by-product leave within that second, its calculated exit is the further step, and gives no range. By our own criterion the inhibitor stays where a lone molecule takes the layer's form within 100 s at 100 Pa, and then can't return to the gas within a second. A form that loses an H to a metal, or an acidic one to a bare metallic nitride's N or a metal's adsorbed O (whose hop to the metal is assumed), stays instead unless it's over 0.2 eV uphill in free energy, with that H adsorbed or gone as H₂ at 0.1 Pa, and always where we lack the H's energy. The layer is then taken to be complete, unless heat removes one of its molecules, or takes one over the top of a scission on a metal (other than a β hydrogen's), within a second, which may only thin it, and the precursor then has no rate. Nor has it where a form that wouldn't last crosses such a top, or loses one of two fragments other than H, sooner than it returns to the gas. Otherwise, where no form stays the surface is taken to be clean, though a few molecules may still break there, and where only another form does, whose layer wasn't calculated, the precursor has no rate. A layer is full by our own cut-off on what a further molecule gains, and a missing molecule's site is as it was before the inhibitor came. Further bonds, cross-links and reactions of a molecule's leftover ligands are left out, and only a few sorts of loss were searched. A form that has given off a by-product is assumed not to return, though on a hydroxylated oxide it might, by taking a neighbouring OH's proton.", "the_inhibitor's_fate": {"Ru(0001)": {"note": "These leave out its decomposition, which has no calculated rate.", "r²SCAN+rVV10": ["stays unless it decomposes", "stays unless it decomposes", "stays unless it decomposes"], "rev-vdW-DF2": ["stays unless it decomposes", "stays unless it decomposes", "stays unless it decomposes"], "optB88-vdW": ["stays unless it decomposes", "stays unless it decomposes", "stays unless it decomposes"]}, "SiOCH": {"r²SCAN+rVV10": ["doesn't stay by the paths that were found", "doesn't stay by the paths that were found", "doesn't stay"], "rev-vdW-DF2": ["doesn't stay by the paths that were found", "doesn't stay by the paths that were found", "doesn't stay"], "optB88-vdW": ["doesn't stay by the paths that were found", "doesn't stay by the paths that were found", "doesn't stay"], "HSE06-D3(BJ)": ["doesn't stay by the paths that were found", "doesn't stay by the paths that were found", "doesn't stay"], "ωB97M-V": ["doesn't stay by the paths that were found", "doesn't stay by the paths that were found", "doesn't stay"]}}, "log10_of_the_precursor's_uptake_on_Ru(0001)_over_that_on_SiOCH": {"without the inhibitor": {"r²SCAN+rVV10": ["11.9 to 14.0", "10.9 to 15.0", "10.1 to 15.8"], "rev-vdW-DF2": ["13.2 to 15.8", "11.9 to 16.6", "11.0 to 17.1"], "optB88-vdW": ["8.7 to 10.7", "8.3 to 12.4", "7.9 to 13.6"], "spread": [5.1, 4.2, 3.5]}}, "at_250_C": {"the inhibitor": "By r²SCAN+rVV10, on Ru(0001) the inhibitor stays unless it decomposes, and on SiOCH it doesn't stay by the paths that were found. On Ru(0001) one more molecule would still lower the free energy, by about 0.2 eV, so a real layer may be denser, and may block better. On Ru(0001) no rate is given for the layer's loss by heat. The film's own surface is like Ru(0001), so in this model further doses of the inhibitor would fare on the film as they do there.", "without the inhibitor": "By r²SCAN+rVV10, on Ru(0001) the precursor binds by 3.4 eV and stays, and is assumed to be taken up at every collision, which is an upper limit, as any barrier on its way in is left out. On Ru(0001) its bound state already has a bond far longer than in the gas, and so is partly reacted. On SiOCH the precursor is taken up by reacting (O–H* + Ru(PhEt)(Et-chd) → O–Ru(PhEt)(Et-chd·H)* (one of its paths)), at under 10^-10 s⁻¹, or at about 10^-7 s⁻¹ if the product of another path (O–H* + Ru(PhEt)(Et-chd) → O–Ru(Et-chd)(PhEt·H)*), which can fall back, is used up at once. On SiOCH that reaction may have an easier way than the one that is given, so the rate may be too low. On SiOCH the uptake leaves out one more reaction, which has no sound top, and is probably slower. Its calculated uptake is at least tenfold faster on Ru(0001) by all 3 methods."}}, "run_times": {"about": "Measured hours of all the calculations that this pair draws on, most of which other records share. A card is a GPU.", "programs": ["dft", "dft", "PET-MAD-S 1.6.0", "simple-dftd3 1.7"], "r²SCAN+rVV10": {"core_hours": 1581.55}, "rev-vdW-DF2": {"core_hours": 175.82}, "optB88-vdW": {"core_hours": 161.66}, "HSE06-D3(BJ)": {"core_hours": 0.15, "card_hours": 0.14}, "ωB97M-V": {"core_hours": 0.36, "card_hours": 0.31}, "searches, and other runs": {"core_hours": 669.05, "card_hours": 0.3}}}